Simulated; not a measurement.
{"material": "amorphous SiO₂/largely crystalline HfO₂ with an oxide layer of 75% V and 25% Ca", "family": "dipole layers between amorphous silica and largely crystalline hafnia", "design": {"dopant": "Ca", "codopant": "V", "share": 75}, "added_cations_1e14_per_cm2": {"Ca": 1.81, "V": 5.44}, "method": "Learned potentials made this structure. NEP89 quenched the two films, and PET-MAD relaxed them, and then, with every mass set to 25 u, melted the middle of the stack at 5000 K, held it at 3200 K for 4.5 ps, cooled it to 1400 K in 9 ps and then to 100 K, and relaxed it. r²SCAN at 500 eV (PAW, Γ point, dipole correction) then relaxed it for up to 12 steps, towards 0.12 eV/Å. Atoms tagged 0 stayed where the potentials put them, and those tagged 2 moved as one body. The undoped stacks' and crystalline oxides' values were calculated beforehand in the DFT code, with the same PAW files. A threshold shift is the vacuum step of a blank, which is the same stack with a layer of HfO₂, less this stack's.", "check_against_measurements": "This method missed its check: for six elements, differences between mean shifts were 0.32 V off, where 0.25 was allowed and predicting no change gives 0.44. That supports a large change's direction, and not its size. The other quantities are unchecked. No measured shift was compared for Ca. No measured shift was compared for V.", "limits": "There is no silicon channel, gate metal or fixed charge, and the layer was put at the interface by hand. The potentials have no explicit long-range electrostatics. PET-MAD's energies favour large dipoles more than r²SCAN's do, so it probably exaggerates differences between layers. The slab's free faces can set its gap. The melt's height is fixed by an assumed volume for each oxide, which the added thickness mostly repeats.", "note": "This is one small glass. Its step scatters from glass to glass by 0.6 to 1.2 V, depending on the layer, so only the mean of many is a prediction. A state's shares are as the DFT code divides it among the atoms, and another division would give other shares.", "zero_of_the_shifts": "The blank only adds HfO₂ to HfO₂, which should shift nothing, yet its vacuum step lies 0.26 ± 0.05 V from that of the stack with no layer, for an unknown cause. So the zero of these shifts is unsure by about that much, and those from the blank were mostly more negative than the measured ones.", "threshold_shift_of_all_cells_V": {"mean": -0.392, "standard_error": 0.072, "cells": 125, "mean_from_the_stack_with_no_layer": -0.116}, "r2SCAN": {"vacuum_step_hafnia_less_silica_eV": -1.825, "slab_gap_eV": 1.644, "highest_filled_state_shares": {"O": 0.93, "Si": 0.03, "Hf": 0.0, "V": 0.02, "Ca": 0.02}, "lowest_empty_state_shares": {"O": 0.25, "Si": 0.0, "Hf": 0.01, "V": 0.73, "Ca": 0.0}, "threshold_shift_V": -0.029, "largest_force_left_eV_per_angstrom": 0.33, "dopants": {"Ca": {"effective_coordination_number": 4.83, "oxygen_bond_angstrom": 2.309, "share_of_its_oxygens_on_Si": 0.09, "share_of_its_oxygens_on_Hf": 0.73}, "V": {"effective_coordination_number": 3.72, "oxygen_bond_angstrom": 1.719, "share_of_its_oxygens_on_Si": 0.14, "share_of_its_oxygens_on_Hf": 0.45}}, "Si_O_Si_bridges": 46, "oxygens_on_one_Si": 4, "O_O_bonds": 0}, "structure_from_the_learned_potentials": {"cell_angstrom": [10.5, 10.5, 30.0], "elements": "O O O O O O O O O O Si O O Si O Si O Si Si Si O O Si O Si Si O O O O O O O O O Si Si Si Si O O O O Si Si Si Si O O O O O O Si O Si Si Si O Si Si O O O Si O O O O O O O Hf O O Hf O O O Hf Hf O Hf O Hf Hf Hf Hf O Hf O O Hf O O O Hf Hf Hf O O O O O O O O O O O O Hf Hf O Hf Hf O O O Hf O O Hf O O O O O Hf O O O O O O Hf O O Hf O O O O Hf O O O O O O O O O V O O Ca Ca O O O V V V O V V O O", "tags": "0000001010011001100101110011100000010111111100110101001010111010101111111112112222111122112121221122222111122212112212111111212121221221221122221111111111111111111111111", "positions_angstrom": [[5.554, 1.892, 6.397], [6.562, 4.452, 5.889], [10.26, 9.547, 7.834], [0.335, 1.472, 8.953], [4.855, 10.169, 7.761], [3.696, 0.195, 5.421], [9.577, 4.8, 11.926], [0.95, 10.071, 5.507], [1.327, 8.925, 12.766], [6.982, 8.707, 7.862], [5.445, 3.518, 6.691], [3.864, 7.631, 14.081], [4.746, 1.038, 11.571], [2.313, 3.588, 6.325], [0.058, 5.784, 8.1], [3.605, 7.049, 9.846], [1.969, 5.246, 12.593], [0.138, 5.9, 6.485], [1.889, 1.726, 8.557], [4.548, 7.83, 12.628], [4.656, 7.613, 8.666], [2.112, 7.075, 9.192], [0.381, 8.248, 13.92], [8.055, 3.877, 9.855], [2.177, 0.62, 5.881], [10.296, 10.442, 9.163], [7.062, 4.372, 12.222], [2.121, 0.781, 12.03], [8.779, 2.286, 11.738], [8.821, 9.131, 5.804], [3.919, 3.954, 6.233], [5.776, 3.847, 8.281], [0.394, 7.495, 6.136], [2.238, 0.575, 7.489], [6.264, 9.827, 5.621], [5.773, 10.28, 11.558], [7.304, 8.705, 6.249], [3.271, 1.621, 11.266], [0.825, 6.103, 9.474], [9.958, 7.155, 13.164], [8.864, 0.188, 9.903], [6.208, 5.701, 10.147], [3.698, 7.931, 11.227], [2.567, 4.636, 11.194], [7.601, 5.665, 6.331], [6.919, 4.729, 9.085], [8.703, 0.702, 11.454], [5.344, 9.224, 12.701], [7.612, 5.646, 7.953], [3.71, 5.525, 10.448], [9.173, 5.46, 5.884], [9.97, 0.135, 12.279], [2.057, 3.175, 7.872], [10.387, 9.056, 6.292], [0.832, 9.776, 10.241], [5.102, 0.3, 6.277], [6.637, 5.86, 11.701], [5.566, 8.991, 8.627], [1.324, 4.694, 10.139], [0.961, 10.167, 11.823], [8.389, 3.788, 11.456], [7.103, 7.134, 5.794], [5.483, 6.516, 12.567], [1.957, 2.213, 5.458], [9.492, 6.435, 11.824], [1.336, 4.87, 5.975], [5.808, 9.547, 10.114], [7.932, 6.834, 11.661], [3.186, 3.2, 11.594], [10.327, 6.86, 10.505], [2.986, 1.516, 9.691], [7.254, 0.246, 11.959], [4.918, 3.034, 19.184], [8.358, 4.424, 20.535], [8.314, 6.997, 20.927], [1.362, 7.256, 23.047], [10.272, 4.317, 18.82], [1.336, 4.409, 20.768], [8.361, 5.89, 24.523], [10.112, 4.591, 24.152], [4.864, 2.007, 23.05], [4.864, 5.888, 24.519], [10.128, 5.525, 20.555], [8.395, 1.724, 20.847], [1.379, 3.067, 19.234], [8.418, 8.2, 19.236], [6.61, 9.84, 24.149], [6.614, 4.594, 24.15], [1.329, 9.664, 20.563], [6.604, 0.364, 20.418], [6.61, 8.367, 22.757], [1.298, 6.951, 20.916], [1.361, 2.005, 23.051], [1.37, 1.713, 20.829], [1.36, 8.696, 24.572], [8.359, 0.638, 24.526], [10.392, 5.592, 17.059], [10.108, 0.335, 20.364], [10.109, 9.842, 24.15], [3.112, 3.117, 22.765], [10.112, 3.117, 22.764], [8.358, 8.697, 24.569], [4.865, 3.447, 24.576], [3.024, 6.906, 19.061], [10.026, 6.86, 19.062], [4.941, 6.909, 20.894], [6.519, 4.325, 18.758], [4.858, 0.638, 24.522], [10.112, 8.367, 22.76], [3.111, 8.368, 22.76], [3.108, 1.518, 18.778], [8.361, 7.255, 23.045], [3.185, 5.593, 20.517], [8.647, 6.614, 16.888], [4.86, 7.256, 23.045], [3.113, 4.591, 24.152], [7.766, 0.395, 16.323], [1.362, 5.886, 24.52], [6.656, 1.766, 18.91], [6.577, 5.638, 20.472], [6.082, 8.78, 16.305], [10.218, 9.206, 14.953], [1.326, 8.018, 19.101], [8.435, 4.058, 17.187], [8.362, 3.448, 24.576], [6.861, 9.573, 18.647], [10.109, 5.838, 22.564], [4.828, 1.749, 20.85], [8.362, 2.005, 23.052], [4.415, 3.38, 17.054], [1.361, 3.445, 24.579], [3.104, 0.589, 22.565], [8.363, 9.674, 20.641], [3.112, 5.84, 22.566], [10.107, 0.589, 22.566], [3.103, 0.252, 20.463], [4.861, 8.696, 24.573], [6.609, 0.59, 22.566], [8.368, 3.027, 19.06], [4.862, 9.771, 20.396], [1.358, 0.637, 24.524], [6.613, 5.84, 22.562], [6.614, 3.118, 22.762], [3.11, 9.843, 24.15], [1.163, 7.101, 17.221], [2.847, 3.883, 14.83], [0.21, 4.975, 15.146], [1.466, 7.259, 14.696], [1.628, 3.975, 17.192], [3.136, 8.967, 16.256], [6.29, 5.51, 16.11], [10.042, 9.414, 18.67], [1.844, 0.812, 16.507], [3.119, 0.232, 17.325], [2.837, 9.528, 18.615], [4.766, 0.551, 16.858], [4.877, 8.093, 18.794], [10.02, 0.084, 16.532], [3.154, 4.063, 19.162], [6.855, 6.808, 18.758], [4.972, 4.397, 20.718], [1.283, 4.291, 13.969], [7.332, 5.476, 17.282], [3.168, 4.3, 16.46], [3.545, 6.044, 16.396], [2.915, 7.489, 15.537], [6.418, 10.201, 16.973], [10.086, 1.737, 18.816], [0.704, 2.9, 13.515]]}, "structure_after_r2SCAN": {"cell_angstrom": [10.5, 10.5, 30.0], "elements": "O O O O O O O O O O Si O O Si O Si O Si Si Si O O Si O Si Si O O O O O O O O O Si Si Si Si O O O O Si Si Si Si O O O O O O Si O Si Si Si O Si Si O O O Si O O O O O O O Hf O O Hf O O O Hf Hf O Hf O Hf Hf Hf Hf O Hf O O Hf O O O Hf Hf Hf O O O O O O O O O O O O Hf Hf O Hf Hf O O O Hf O O Hf O O O O O Hf O O O O O O Hf O O Hf O O O O Hf O O O O O O O O O V O O Ca Ca O O O V V V O V V O O", "tags": "0000001010011001100101110011100000010111111100110101001010111010101111111112112222111122112121221122222111122212112212111111212121221221221122221111111111111111111111111", "positions_angstrom": [[5.554, 1.892, 6.397], [6.562, 4.452, 5.889], [10.26, 9.547, 7.834], [0.335, 1.472, 8.953], [4.855, 10.169, 7.761], [3.696, 0.195, 5.421], [9.588, 4.766, 11.924], [0.95, 10.071, 5.507], [1.357, 8.902, 12.752], [6.982, 8.707, 7.862], [5.445, 3.518, 6.691], [3.824, 7.552, 14.046], [4.776, 1.018, 11.555], [2.313, 3.588, 6.325], [0.058, 5.784, 8.1], [3.609, 7.032, 9.82], [2.14, 5.21, 12.614], [0.138, 5.9, 6.485], [1.889, 1.726, 8.557], [4.53, 7.796, 12.612], [4.656, 7.613, 8.666], [2.114, 7.059, 9.182], [0.448, 8.232, 13.934], [8.045, 3.858, 9.854], [2.177, 0.62, 5.881], [10.296, 10.442, 9.163], [7.074, 4.369, 12.222], [2.154, 0.75, 12.018], [8.745, 2.258, 11.745], [8.821, 9.131, 5.804], [3.919, 3.954, 6.233], [5.776, 3.847, 8.281], [0.394, 7.495, 6.136], [2.238, 0.575, 7.489], [6.264, 9.827, 5.621], [5.783, 10.244, 11.567], [7.304, 8.705, 6.249], [3.299, 1.59, 11.246], [0.829, 6.091, 9.477], [10.047, 7.095, 13.207], [8.867, 0.176, 9.911], [6.255, 5.727, 10.154], [3.683, 7.888, 11.216], [2.629, 4.617, 11.158], [7.601, 5.665, 6.331], [6.919, 4.729, 9.085], [8.707, 0.674, 11.464], [5.304, 9.203, 12.706], [7.612, 5.646, 7.953], [3.752, 5.496, 10.385], [9.173, 5.46, 5.884], [9.994, 0.125, 12.275], [2.057, 3.175, 7.872], [10.387, 9.056, 6.292], [0.837, 9.767, 10.233], [5.102, 0.3, 6.277], [6.675, 5.867, 11.711], [5.566, 8.991, 8.627], [1.345, 4.692, 10.162], [0.981, 10.147, 11.812], [8.391, 3.768, 11.452], [7.103, 7.134, 5.794], [5.501, 6.511, 12.558], [1.957, 2.213, 5.458], [9.532, 6.402, 11.864], [1.336, 4.87, 5.975], [5.815, 9.52, 10.123], [7.976, 6.828, 11.729], [3.222, 3.173, 11.568], [10.352, 6.838, 10.536], [2.992, 1.498, 9.679], [7.274, 0.174, 11.984], [5.395, 2.833, 19.136], [8.862, 4.208, 20.478], [8.846, 6.792, 20.882], [1.89, 7.044, 23.03], [10.792, 4.107, 18.823], [1.85, 4.203, 20.772], [8.889, 5.678, 24.506], [10.64, 4.379, 24.135], [5.392, 1.795, 23.034], [5.392, 5.675, 24.503], [10.647, 5.313, 20.543], [8.934, 1.522, 20.811], [1.905, 2.867, 19.228], [8.952, 7.979, 19.162], [7.138, 9.628, 24.132], [7.142, 4.382, 24.133], [1.851, 9.462, 20.571], [7.136, 0.16, 20.407], [7.138, 8.155, 22.741], [1.837, 6.746, 20.905], [1.889, 1.793, 23.035], [1.902, 1.506, 20.814], [1.888, 8.484, 24.556], [8.888, 0.426, 24.51], [10.84, 5.411, 17.092], [10.634, 0.122, 20.341], [10.638, 9.629, 24.134], [3.641, 2.905, 22.749], [10.64, 2.905, 22.747], [8.887, 8.485, 24.553], [5.393, 3.235, 24.56], [3.559, 6.705, 19.043], [10.598, 6.659, 19.054], [5.464, 6.704, 20.886], [7.02, 4.137, 18.69], [5.386, 0.426, 24.505], [10.64, 8.155, 22.743], [3.64, 8.156, 22.743], [3.659, 1.32, 18.746], [8.889, 7.043, 23.028], [3.702, 5.389, 20.501], [9.138, 6.537, 16.995], [5.389, 7.044, 23.029], [3.641, 4.379, 24.136], [8.435, 0.751, 16.689], [1.89, 5.674, 24.504], [7.133, 1.588, 18.941], [7.091, 5.421, 20.458], [7.188, 9.033, 15.95], [10.305, 9.231, 14.95], [1.873, 7.838, 19.12], [8.98, 3.977, 17.176], [8.89, 3.236, 24.56], [7.377, 9.376, 18.567], [10.637, 5.626, 22.548], [5.318, 1.557, 20.838], [8.89, 1.792, 23.035], [4.855, 3.221, 16.982], [1.889, 3.233, 24.563], [3.632, 0.377, 22.549], [8.882, 9.463, 20.579], [3.64, 5.628, 22.549], [10.635, 0.377, 22.55], [3.638, 0.082, 20.446], [5.389, 8.483, 24.556], [7.137, 0.377, 22.549], [8.874, 2.81, 19.004], [5.411, 9.578, 20.422], [1.887, 0.425, 24.508], [7.141, 5.627, 22.546], [7.142, 2.906, 22.746], [3.638, 9.63, 24.134], [1.71, 6.916, 17.198], [3.14, 3.491, 14.721], [0.656, 4.817, 15.199], [1.513, 7.316, 14.804], [2.113, 3.752, 17.182], [3.621, 8.713, 16.361], [6.789, 5.402, 16.111], [10.592, 9.209, 18.655], [2.439, 0.612, 16.469], [3.69, -0.043, 17.271], [3.392, 9.348, 18.663], [5.335, 0.305, 16.86], [5.387, 7.938, 18.861], [10.582, 0.049, 16.581], [3.653, 3.874, 19.157], [7.324, 6.622, 18.758], [5.498, 4.186, 20.68], [1.604, 4.112, 13.931], [7.814, 5.343, 17.301], [3.57, 4.038, 16.303], [3.812, 5.782, 16.127], [3.026, 7.32, 15.595], [7.133, 10.247, 16.953], [10.629, 1.534, 18.791], [0.845, 2.846, 13.398]]}, "run_times": ["melt and quench of 2 cells with the learned potential PET-MAD, 64 runs (169 atoms): 3,159 to 12,857 s each on 4 vCPUs (AMD EPYC, Intel Xeon).", "r²SCAN relaxation, 128 runs (169 atoms): 112 to 1,063 s each on 16 vCPUs (AMD EPYC, Intel Xeon).", "HSE06 single point, 4 runs (169 atoms): 953 to 1,256 s each on 16 vCPUs (AMD EPYC, Intel Xeon)."]}